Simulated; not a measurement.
{"formula": "K2MnO4", "space_group": "Pnma", "property": "band gap and magnetic moments under pressure", "method": {"name": "r²SCAN+U (U = 1.7 eV on Mn), from cells of slightly less and more volume with the shape and atoms relaxed, at 0 K", "program": "dft", "known_error": "In our tests of r²SCAN on nine mostly stiff crystals without moments, the gap's dE/d ln V was on average 1.0 eV from the measured one and its dE/dP 7 meV per GPa, though a soft crystal's error per GPa can be many times that, and those tests say nothing of a magnet's slopes."}, "notes": ["The remaining notes are on the crystal's structure and ground state.", "In our tests on oxides, the gap in r²SCAN with a U missed measured ones by 0.5 eV on average, and was about as often too wide as too narrow.", "r²SCAN+U can choose the wrong magnetic order, or give one to a crystal that really has none."], "caution": "Some of these results are doubtful; see the notes after them.", "structure": {"cell": {"a": 7.628, "b": 5.812, "c": 10.321}, "sites": [["K", "4c", 0.0145, 0.25, 0.1965], ["K", "4c", 0.3377, 0.25, 0.9133], ["Mn", "4c", 0.2708, 0.25, 0.5785], ["O", "4c", 0.2038, 0.25, 0.427], ["O", "4c", 0.4848, 0.25, 0.5818], ["O", "8d", 0.1919, 0.0218, 0.6513]], "relaxed_in": "r²SCAN+U (U = 1.7 eV on Mn)", "starting_structure": "a calculated one from the Materials Project"}, "values": {"gap_slope_with_pressure_meV_per_GPa": -22.9, "gap_slope_with_log_volume_eV": 0.7, "least_direct_gap_slope_with_log_volume_eV": 0.7, "log_moment_slope_with_log_volume": 0.11, "hydrostatic_bulk_modulus_GPa": 30.5}, "ground_state": {"method": "r²SCAN+U", "program": "dft", "energy_above_hull_meV_per_atom": 0, "band_gap_eV": 0.27, "magnetic_order": "ferromagnetic", "kind_of_order_is_decided_in_this_method": false}, "notes_on_the_results": {"notes": ["With 1% less and more volume (steps of 0.01 in ln V), and the shape and atoms relaxed, in the same magnetic order, the pressure changes by +0.31 and −0.30 GPa, which is a bulk modulus of 30.5 GPa. Each 1% of volume changes a by 0.23%, b by 0.39% and c by 0.37%.", "The r²SCAN+U gap changes by −7 meV when squeezed and by +7 meV when stretched, so dE/d ln V is 0.70 eV and dE/dP is −22.9 meV per GPa.", "The gap stays direct, so the least direct gap has nearly the same slope.", "The integral of the spin density's size, which is 0.19 μB per atom, changes by −0.11% when squeezed and by +0.11% when stretched, so d ln m/d ln V is 0.11. The net moment doesn't change.", "A slope of under 1 eV in the volume is within the method's error, so even its sign is unsure.", "The remaining notes are on the crystal's structure and ground state.", "The magnetic order is undecided, since the lowest states are too close to rank with confidence.", "The gap depends on the order: in r²SCAN+U and on the same k-points, another state, with opposed spins and no net moment, has a gap that is 0.20 eV wider."]}, "run_times": {"this_property": ["r²SCAN+U relaxation in a fixed cell, 6 runs (28 atoms, 90 k-points, spin-polarised): from 33 s (2 steps) to 72 s (6 steps) on 16 vCPUs (AMD EPYC), summing to 4.7 min.", "r²SCAN+U single point with band energies, 3 runs (28 atoms, 90 k-points, bands at 80 k-points, spin-polarised): 39 to 50 s each on 16 vCPUs (AMD EPYC), summing to 2.3 min.", "Together these used 1.9 vCPU-hours."]}}